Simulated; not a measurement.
{"formula": "Pu2C3", "space_group": "I-43d", "property": "surface energy and work function", "of": {"face": "(1 0 0)", "terminations": ["4 C, with Pu2C at 0.41 Å beneath it as cut", "Pu2C, with Pu2C at 1.26 Å beneath it as cut"]}, "method": {"name": "r²SCAN on a slab", "program": "dft", "known_error": "In our r²SCAN tests on four faces of Fe and Ni, work functions were 0.25 to 1.0 eV too low, and Fe's mean surface energy matched measurement; other magnets' are untested."}, "notes": ["The slab was started in the crystal's magnetic order, and no other was tried at the face.", "Its f electrons can settle in other orbitals than the crystal's, which isn't checked directly. In our tests that moved a metal's surface energy by about 0.1 J/m², and made an oxide's far too high.", "The surface stress is rough: in our test on one face of a metal, it went from 0.8 to 1.9 N/m with the mesh and the thickness.", "The moments are sizes, for each element's outermost atoms, however deep those lie. Each is within a sphere whose radius is about 0.4 of its atom's shortest bond, so a change in that bond at the face changes the value by that alone.", "The cut breaks 34.9 Pu–C (2.54 to 2.84 Å) and 11.6 Pu–Pu (3.39 to 3.59 Å) bonds per nm², for the two new faces together.", "The slab's two sides differ, so its energy and stress are their means, and any pair of numbers is in the order of the terminations.", "The slab is bare and stoichiometric. A learned potential (PET-OMat) chose its cut and starting positions, from which r²SCAN relaxed it, with its middle held. A reconstruction may have been missed, and no other thickness was tried.", "The values leave out spin–orbit coupling.", "The remaining notes are on the crystal's structure and ground state.", "A partly filled 5f shell has several states in r²SCAN, and a calculation can end in one that is up to 0.1 eV per atom above the lowest, with another gap and another ranking of the magnetic orders. In our tests, r²SCAN's volumes for metals with moments on plutonium ran from 6% too small to 10% too large.", "The ground state's moments on plutonium are the spins alone, without the orbital moments that spin–orbit coupling brings. The real moments on plutonium, and their order, may be quite different, and in many such metals they vanish.", "DFT can miss strong correlation in the 5f bands of plutonium, so the real states at the Fermi level may be quite different.", "r²SCAN can give a metal moments that are too large, or that the real one lacks, and can choose the wrong order."], "caution": "The crystal's structure or ground state is in some doubt; see the notes after the results.", "structure": {"cell": {"a": 8.29}, "sites": [["Pu", "16c", 0.0519, 0.0519, 0.0519], ["C", "24d", 0.2937, 0, 0.25]], "relaxed_in": "r²SCAN", "starting_structure": "a measured one from the Crystallography Open Database", "slab": {"atoms": 60, "thickness_A": 12.4, "surface_cell": {"a": 8.29, "b": 8.29, "gamma": 90.0}}}, "values": {"mean_surface_energy_J_per_m2": 1.48, "work_function_eV": [3.48, 2.88], "mean_tensile_surface_stress_averaged_over_directions_N_per_m": 0.4, "outer_atoms_move_out_from_slab_middle_A": [{"C": {"least": -0.3, "greatest": 0.09}}, {"Pu": -0.16, "C": 0.0}], "moment_within_spheres_of_topmost_atoms_μB": [{"Pu": 4.5}, {"Pu": 4.75}], "their_moment_within_spheres_in_the_crystal_μB": [{"Pu": 4.39}, {"Pu": 4.39}]}, "ground_state": {"method": "r²SCAN", "program": "dft", "energy_above_hull_meV_per_atom": 0, "magnetic_order": "antiferromagnetic"}, "notes_on_the_results": {"notes": ["Another cut of this face gives 1.47 J/m².", "The remaining notes are on the crystal's structure and ground state.", "Its volume ends 6% larger than in the measured structure from which it began, which is beyond the usual error."]}, "run_times": {"this_property": ["The learned potential PET-OMat, first guess at the structure, which DFT may not use (20 atoms): 16 s on 4 vCPUs (AMD EPYC).", "The learned potential PET-OMat, screening and relaxations of candidate slabs, 4 runs: from 2.4 min (at most 96 atoms, 1 face) to 7.6 min (at most 96 atoms, 4 faces) on 16 vCPUs (AMD EPYC), summing to 18 min.", "r²SCAN relaxation in a fixed cell, with its SCF unconverged, 3 runs (spin-polarised, cell with vacuum): from 25 min (40 atoms, 36 k-points) to 3.2 h (80 atoms, 18 k-points) on 16 vCPUs (AMD EPYC), summing to 5.2 h.", "r²SCAN relaxation in a fixed cell, with its SCF unconverged, 4 runs (80 atoms, 24 k-points, spin-polarised, cell with vacuum): 45 to 91 min each on 32 vCPUs, summing to 4.4 h.", "r²SCAN relaxation in a fixed cell, unfinished (40 atoms, 36 k-points, spin-polarised, cell with vacuum): 5.0 h on 32 vCPUs (AMD EPYC).", "r²SCAN relaxation in a fixed cell, out of memory, 3 runs (80 atoms, spin-polarised, cell with vacuum): from 3 s (18 k-points) to 3 s (24 k-points) on 32 vCPUs (AMD EPYC), summing to 9 s.", "r²SCAN relaxation in a fixed cell, 2 runs (60 atoms, 25 k-points, spin-polarised, cell with vacuum): 89 min (6 steps) and 3.2 h (11 steps) on 16 vCPUs (AMD EPYC).", "r²SCAN single point, 2 runs (60 atoms, 49 k-points, spin-polarised, cell with vacuum): 43 to 84 min each on 32 vCPUs.", "r²SCAN single point (20 atoms, 784 k-points, spin-polarised): 18 min on 16 vCPUs (AMD EPYC).", "r²SCAN single point, with its SCF unconverged (60 atoms, 49 k-points, spin-polarised, cell with vacuum): 67 min on 16 vCPUs (AMD EPYC).", "Together these used 553 vCPU-hours.", "These runs were for 6 cuts of its faces together."]}}